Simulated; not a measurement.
{"formula": "Sc2TeSe2", "space_group": "Immm", "property": "dielectric response", "method": {"name": "r²SCAN perturbation theory for the field, and r²SCAN+rVV10 finite displacements for the vibrations, at 0 K", "program": "dft", "known_error": "In our tests against measurements, in r²SCAN, electronic permittivities over 5, in transition metals' compounds, were typically 16% too high (12 crystals), and static ones from 20 to 40 were 16% off (20, mostly measured at room temperature)."}, "notes": ["In our tests on crystals that have gaps under 1.5 eV and no Pb or Bi, the electronic permittivity was up to 40% off.", "The indices and the reflectance, at normal incidence, hold well below the gap and above the vibrations, and the polarisability is by Clausius and Mossotti's relation. A single permittivity is a mean over directions, and the single index and the reflectance follow from the mean electronic permittivity. The principal indices are listed lowest first, and the birefringence is their spread.", "Tensors have x along a and y in the plane of a and b, and a Born tensor is that of the atom at its site's listed position, with a row for each direction of the field.", "The listed frequencies are harmonic, at Γ and transverse, with each degenerate set given once. Stability away from Γ wasn't calculated.", "The values leave out spin–orbit coupling.", "The remaining notes are on the crystal's structure and ground state.", "Without spin–orbit coupling, a narrow gap in r²SCAN+rVV10 of a compound of Sb, Te, Hg or Tl can be too wide as well as too narrow.", "With spin–orbit coupling a gap in r²SCAN+rVV10 is usually too narrow, so it needn't be nearer the real one than the gap without."], "caution": "Some of these results are doubtful; see the notes after them.", "values": {"static_permittivity": 20.7, "electronic_permittivity": 9.8, "ionic_permittivity": 10.9, "refractive_index": 3.13, "principal_refractive_indices": [2.964, 3.105, 3.312], "birefringence": 0.348, "reflectance_below_the_gap": 0.266, "electronic_polarisability_Å3_per_formula_unit": 23.6, "static_permittivity_tensor": [[24.6, 0, 0], [0, 20.3, 0], [0, 0, 17.1]], "electronic_permittivity_tensor": [[11.0, 0, 0], [0, 8.79, 0], [0, 0, 9.64]], "born_charges_e": [{"site": "Sc", "mean": 4.26, "tensor": [[4.64, 0, 0], [0, 4.26, 0], [0, 0, 3.89]]}, {"site": "Te", "mean": -2.92, "tensor": [[-4.21, 0, 0], [0, -0.68, 0], [0, 0, -3.87]]}, {"site": "Se", "mean": -2.8, "tensor": [[-2.53, 0, 0], [0, -3.92, 0], [0, 0, -1.96]]}], "infrared_active_frequencies_cm-1": [53, 123, 159, 188, 212, 217], "permittivity_that_each_adds": [0.73, 0.25, 0.07, 4.29, 2.41, 3.12], "other_optical_frequencies_cm-1": [109, 119, 120, 184, 225, 258], "highest_polar_longitudinal_frequency_cm-1": 312}, "structure": {"cell": {"a": 3.96, "b": 5.354, "c": 12.522}, "sites": [["Sc", "4i", 0, 0, 0.1687], ["Te", "2b", 0, 0.5, 0.5], ["Se", "4j", 0.5, 0, 0.3142]], "relaxed_in": "r²SCAN+rVV10", "starting_structure": "a calculated one, made by putting other elements into a structure from the Materials Project or the Crystallography Open Database and relaxing it with the learned potential PET-OMat"}, "ground_state": {"method": "r²SCAN+rVV10", "program": "dft", "energy_above_hull_meV_per_atom": 33, "magnetic_order": "none"}, "notes_on_the_results": {"notes": ["The least direct gap is only 1.50 eV in r²SCAN, whose gaps are usually too narrow, so the electronic permittivity and the figures that follow from it may be too large. In our tests r²SCAN's ε∞ was 7% above measurement in GaAs, but 29% in Cu₂O, whose band edge has d states.", "Of the 10.9 that the ions add to the mean permittivity, 4.29 comes from the vibration at 188 cm⁻¹ (kinetic energy 74% Sc and 21% Se), 3.12 from that at 217 cm⁻¹ (61% Sc and 39% Se) and 2.41 from that at 212 cm⁻¹ (76% Sc and 17% Se). The lowest vibration that adds 0.1 or more is at 53 cm⁻¹ (66% Te, 19% Se and 15% Sc), and adds 0.73. The polar vibrations' mean frequency, weighted by what each adds and taken over inverse squares, is 145 cm⁻¹.", "The lowest optical vibration's kinetic energy is 66% Te, 19% Se and 15% Sc, and the highest one's 90% Sc and 10% Se.", "The structure's symmetry forbids piezoelectricity."]}, "run_times": {"this_property": ["r²SCAN+rVV10 finite-difference Γ-point phonons with their ground state (5 atoms, 200 k-points): 27 s on 16 vCPUs (AMD EPYC).", "r²SCAN DFPT permittivity and Born charges with their ground state (5 atoms, 200 k-points, further k-points of its own for the field's response): 71 s on 4 vCPUs (Intel Xeon 6975P-C).", "Together these used 12 vCPU-minutes."]}}